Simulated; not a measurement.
{"formula": "Ca2HfZrO6", "space_group": "P2_1/c", "property": "point defect", "of": {"defect": "Hf on Zr's site"}, "method": {"name": "HSE06 supercell at one k-point, with the atoms held where r²SCAN left them after a search in PBEsol, and corrected for its size", "program": "VASP 6.6.1, with our DFT code for the band gap and the permittivities, and pydefect 0.10.1 for the correction"}, "notes": ["Charges from +2 to −2 were calculated, in a supercell of 80 atoms whose images lie 11.1 Å apart. There, at one mean-value k-point, away from Γ, VASP relaxed 17 defect structures with PBEsol, and then, with r²SCAN, the best at each charge that the defect held. A relaxation stops, often at its first step in the second functional, once it is predicted to gain under 4 meV more in the first or 8 meV in the second, and that gain is counted. One that runs out of steps may have up to 50 meV left. The size correction (after Kumagai and Oba) uses a static permittivity of 27 to 45 by axis.", "An electron that might trap itself beside it wasn't sought.", "The remaining notes are on the crystal's structure and ground state.", "The gap in r²SCAN is typically 20 to 30% too narrow, by our tests."], "caution": "Some of these results are doubtful; see the notes after them.", "structure": {"cell": {"a": 5.567, "b": 5.753, "c": 9.737, "beta": 124.85}, "sites": [["Ca", "4e", 0.2367, 0.051, 0.7501], ["Hf", "2a", 0, 0, 0], ["Zr", "2d", 0.5, 0, 0.5], ["O", "4e", 0.1407, 0.2016, 0.4436], ["O", "4e", 0.2449, 0.6998, 0.444], ["O", "4e", 0.3549, 0.0401, 0.2489]], "relaxed_in": "r²SCAN", "starting_structure": "a calculated one from the Alexandria database"}, "values": {"stable_charges": null, "transition_levels": null}, "ground_state": {"method": "r²SCAN", "program": "our DFT code", "energy_above_hull_meV_per_atom": 0, "magnetic_order": "none"}, "notes_on_the_results": {"notes": ["VASP then ran HSE06 on three of the defect's structures and on the perfect cell, with the atoms held. Those are the states that were stable in r²SCAN or might become so, with any other spin that lay lowest in PBEsol but that neither of the two could hold, and the hybrid hasn't tested any other charge. The valence-band top is the perfect cell's highest level, moved by r²SCAN's step from its k-point to the true top, and the gap of 5.9 eV is HSE06's by our DFT code. These values leave out spin–orbit coupling, which narrows the ground state's gap by 0.03 eV.", "Its levels in HSE06 aren't settled, since the study in r²SCAN, with self-interaction taken out, traps a hole on it, and the hybrid binds it less than that study does, and by under 0.6 eV if at all, on a structure from that study.", "Counting from the valence-band top, the study from r²SCAN's energies, in the same gap, has (+2/+1) unsettled at 0.16 eV; (+1/0) at 0.64 eV. That study's energy at a charge of +1 isn't plain r²SCAN's, whose self-interaction tends to spread a carrier. The trapped hole's energy is taken from its orbital, as calculated in the same structure without that carrier. Not all of that study's levels are settled.", "These further numbers aren't settled. By HSE06's own states, at +2, +1 and 0, the metastable (+1/0) lies 0.30 eV above the valence-band top, and (+2/0) lies 0.52 eV above the valence-band top."], "on_the_method": {"known_error": "This sort of defect wasn't checked systematically, but donors' levels deeper than 0.1 eV were 0.3 eV from measured ones on average, and anion vacancies' 0.5 eV."}}, "run_times": {"this_property": ["Our DFT code, r²SCAN single point (20 atoms, 36 k-points): 16 s on 4 vCPUs (Intel Xeon).", "Our DFT code, HSE06 single point with band energies (20 atoms, 24 k-points, bands at 3 k-points): 71 s on 16 vCPUs (AMD EPYC).", "Our DFT code, r²SCAN single point with band energies (20 atoms, 72 k-points, bands at 4 k-points): 28 s on 4 vCPUs (Intel Xeon).", "Our DFT code, r²SCAN DFPT Γ-point phonons, permittivity and Born charges with their ground state (20 atoms, 36 k-points, further k-points of its own for the field's response): 61 s on 16 vCPUs (AMD EPYC).", "pydefect, finite-size charge corrections, 20 runs: 2 to 3 s each on 4 vCPUs (AMD EPYC), summing to 51 s.", "Its runs, timed or not, include those on the perfect crystal, and the semilocal search for the defect's structures."]}}